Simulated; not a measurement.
{"formula": "C14H19CrNO2S2", "space_group": "P-1", "property": "effective masses", "method": {"name": "r²SCAN+rVV10 without spin–orbit coupling or phonons, as the bare bands' conductivity masses, averaged over each edge's carriers at 300 K", "program": "The DFT code and BoltzTraP2 26.3.1"}, "notes": ["A carrier's mass is the harmonic mean over directions.", "The distance to the next band is the least at one k-point, among the states within 0.1 eV of the edge.", "A density-of-states mass gives the effective density of states at 300 K, and can lie under the conductivity mass where a band isn't parabolic.", "Values are capped at 50 mₑ. A heavier mass is only rough, and the interpolation's noise can make it far too light.", "Coordinates of k are in the reciprocal axes of the conventional cell.", "The remaining notes are on the crystal's structure and ground state.", "In a crystal of molecules, the gap in r²SCAN+rVV10 was typically 35 to 45% narrower than by G₀W₀ in our tests."], "caution": "Some of these results are doubtful; see the notes after them.", "values": {"electron_mass_mₑ": 10, "electron_masses_by_direction_mₑ": {"at 22° from [110]": 5.4, "at 9° from [1−10]": 17, "at 6° from the normal to the ab plane": 21}, "electron_density_of_states_mass_mₑ": 6.4, "effective_density_of_conduction_states_at_300_K_per_cm3": 4e+20, "conduction_bottom_at": "zone-boundary point k = (0, 0, 0.5)", "distance_to_the_next_conduction_band_eV": 0.03, "hole_mass_mₑ": 48, "hole_masses_by_direction_mₑ": {"at 14° from [1−10]": 25, "at 19° from [11−1]": "over 50", "at 12° from [111]": "over 50"}, "hole_density_of_states_mass_mₑ": 16, "effective_density_of_valence_states_at_300_K_per_cm3": 1.5e+21, "valence_top_at": "zone-boundary point k = (0, 0.5, 0)", "distance_to_the_next_valence_band_eV": 0.01}, "structure": {"cell": {"a": 7.601, "b": 9.873, "c": 10.007, "alpha": 79.55, "beta": 82.88, "gamma": 82.6}, "sites": [["N", "2i", 0.124, 0.2505, 0.146], ["H", "2i", 0.0203, 0.0715, 0.1321], ["H", "2i", 0.039, 0.4862, 0.8739], ["H", "2i", 0.0648, 0.8421, 0.5871], ["H", "2i", 0.0427, 0.3308, 0.3208], ["H", "2i", 0.0859, 1.0007, 0.6375], ["H", "2i", 0.0812, 0.5699, 0.2417], ["H", "2i", 0.1278, 0.0482, 0.3655], ["H", "2i", 0.1901, 0.5369, 0.0824], ["H", "2i", 0.2011, 0.7311, 0.9435], ["H", "2i", 0.2357, 0.6893, 0.7767], ["H", "2i", 0.2484, 0.6796, 0.3554], ["H", "2i", 0.2964, 0.8473, 0.8067], ["H", "2i", 0.2766, 0.8435, 0.1086], ["H", "2i", 0.3227, 0.4014, 0.3617], ["H", "2i", 0.3545, 0.227, 0.3356], ["H", "2i", 0.4285, 0.3603, 0.2043], ["H", "2i", 0.4282, 0.7793, 0.522], ["H", "2i", 0.4283, -0.0058, 0.6217], ["H", "2i", 0.4753, 0.0433, 0.1223], ["Cr", "2i", 0.3934, 0.2426, 0.7424], ["C", "2i", 0.0078, 0.9125, 0.6575], ["C", "2i", 0.0136, 0.8461, 0.8066], ["C", "2i", 0.0906, 0.5024, 0.1654], ["C", "2i", 0.141, 0.3539, 0.2334], ["C", "2i", 0.1974, 0.7735, 0.8353], ["C", "2i", 0.2055, 0.2595, 0.644], ["C", "2i", 0.2121, 0.2486, 0.0227], ["C", "2i", 0.3235, 0.3341, 0.2863], ["C", "2i", 0.3209, 0.7691, 0.3274], ["C", "2i", 0.3339, 0.8566, 0.1983], ["C", "2i", 0.3625, 0.4234, 0.6645], ["C", "2i", 0.4157, 0.8228, 0.4163], ["C", "2i", 0.4388, 0.9624, 0.2055], ["C", "2i", 0.4911, 0.9418, 0.3401], ["O", "2i", 0.0872, 0.2759, 0.5774], ["O", "2i", 0.3348, 0.5371, 0.6092], ["S", "2i", 0.1722, 0.1446, 0.9121], ["S", "2i", 0.3772, 0.3473, 0.9442]], "relaxed_in": "r²SCAN+rVV10", "starting_structure": "a measured one from the Crystallography Open Database"}, "ground_state": {"method": "r²SCAN+rVV10", "program": "dft", "energy_above_hull_meV_per_atom": 192, "magnetic_order": "none"}, "notes_on_the_results": {"notes": ["Holes, whose edge lies at the zone-boundary point k = (0, 0.5, 0): 24.9 mₑ at 14° from [1−10], 62 at 19° from [11−1] and 170 at 12° from [111], with a harmonic mean of 48.3. Their density-of-states mass, with all bands and valleys, is 15.6 mₑ. At the edge's own wavevector, the next band lies 0.08 eV lower. Among the states within 0.1 eV of the edge, that vertical distance falls to about 0.01 eV.", "HSE06 puts the valence top at zone-boundary point k = (0, 0.5, 0.5), so the holes' masses may differ from these.", "The remaining notes are on the crystal's structure and ground state.", "Its volume ends 5% smaller than in the measured structure from which it began. The calculation leaves out thermal and zero-point expansion."], "on_the_method": {"known_error": "We have no test on crystals of molecules or on bands as narrow as its electrons' and holes', whose masses depend strongly on the functional, and whose real carriers often hop as small polarons."}}, "run_times": {"this_property": ["r²SCAN+rVV10 single point with band energies, 5 runs (78 atoms, 12 k-points): from 20 s (bands at 1 k-point) to 4.0 min (bands at 320 k-points) on 16 vCPUs (Intel Xeon), summing to 8.1 min.", "BoltzTraP2, band interpolation and Boltzmann transport (78 atoms, 6 bands, 198 irreducible k-points): 3 s on 4 vCPUs (AMD EPYC).", "Together these used 2.2 vCPU-hours."]}}